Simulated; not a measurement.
{"fragment": "SiH3", "formula": "SiH3", "covered_by": "acac*, 4 in the cell, or 2.5 a nm²", "abbreviations": {"acac": "acetylacetonate, C5H7O2"}, "face": "Ru(0001)", "about": "Part of a network of reactions for the thermal atomic layer deposition of Ru on itself. The slab was cut from the crystal at rev-vdW-DF2's lattice (a = 2.711, c = 4.276 Å), and is 6.4 Å thick, with its lowest 50% of atoms held. In rev-vdW-DF2's tests of this slab with Cl, CO and an adatom, a finer k-mesh than the energies' moved an energy of adsorption by up to 0.01 eV (0.5%), a wider cell (where the site was the same) by 0.01 eV (0.6%), and more held layers by 0.07 eV (3.3%), where the percentages are of those energies' mean size.", "method": "Plane-wave PAW DFT in our DFT code. rev-vdW-DF2 made the structures and vibrations, from starts that learned potentials proposed, and r²SCAN+rVV10, optB88-vdW and RPBE are single points on those structures. optB88-vdW is close kin to rev-vdW-DF2, so their agreement shows little. RPBE has no dispersion, so it binds large fragments too weakly, to the slab and to each other. A star marks what is adsorbed. Energies are electronic, with no zero-point energy unless they say so. PET-MAD ran with D3 dispersion. The slab is Ru100, with its lowest 50 atoms held, in a cell of 1.59 nm² by 25 Å, with a dipole correction. Its k-mesh is 2×2 shifted for structures and 3×3 shifted for energies, which are extrapolated from a Gaussian smearing of 0.2 eV. Each energy had a search for lower electronic states. rev-vdW-DF2's also tested for a magnet, and the other methods have spin only where it found one. In a bond or a structure the slab's atoms are marked (s) and the layer's (l), and z is from the slab's highest atom under the layer alone. Atoms count as bonded within 1.22 times the sum of their covalent radii plus 0.1 Å, and hollows of different stacking aren't told apart. Wavenumbers are with the slab held still, so by the reduced mass the stretch of a bond to one of its atoms is too low, by up to about half where that atom is much the lighter. The layer is held still too, so the stretch of a heavy atom's bond to one of its light atoms can be several times too low. The layer's copies are spectators, and whatever the equation names is added to them. Every structure has that same count, which stay whole on the slab but are arranged anew, and its energy is taken against the layer alone, as its own search arranged it, which needn't be the lowest way. What is added can squeeze the spectators into the rest of a small cell, which can cost more than on a wide face at this coverage. Only a metal atom that is added, bare or in a complex, may bond to spectators, and not if one of its ligands is their like. Any other bond to one counts as another species, and so as another step. Whether such a layer would form, or last at a process's temperature, isn't tested here.", "the_layer_alone_in_rev-vdW-DF2": {"copies_by_their_bonds": {"C to 1 Ru (×2); O to 1 Ru (×2)": 2, "C to 1 Ru (×3); O to 1 Ru; O to 2 Ru": 1, "C to 1 Ru; H to 1 Ru (×2); O to 1 Ru (×2)": 1}}, "known_errors": ["Against 9 binding energies of H, O and small molecules on Ru, Rh and Ir, derived from measurements, the mean absolute error was 0.33 eV (29% of the mean size) in rev-vdW-DF2, 0.49 (43%) in r²SCAN+rVV10, 0.33 (29%) in optB88-vdW and 0.29 (25%) in RPBE. In rev-vdW-DF2, all of them were too strong. RPBE's error is mostly that of NH₃ and two alkanes, which it binds too weakly or not at all. In rev-vdW-DF2, 7 differences between them of over 0.2 eV (0.61 on average) were 25% off, and 100% had the right sign. So rev-vdW-DF2 missed our pass mark (0.2 eV and 25%, with differences under 50% off and 85% right in sign). Trends between faces are barely tested. No measured case had a halogen, a precursor or a large ligand, or was on Mo or a compound.", "That check is of clean faces. Among spectators only two values were checked, water's binding among O on Ru and CO's barrier to burning among O on Rh (with 0.44 of a layer, against the measured 0.5), and the mean absolute error was 0.18 eV (20% of the mean size) in rev-vdW-DF2, 0.33 (37%) in r²SCAN+rVV10, 0.18 (21%) in optB88-vdW and 0.27 (30%) in RPBE. These are too few for a pass.", "A lower arrangement may exist. A fragment that is no step's reactant has seldom had such a start.", "Of 161 random states and tops on covered faces, a search twice as long from another seed found one lower by over 0.1 eV for 29 (18%), by 1.12 eV at most, and only a higher one for 25. It found one for 1 of the 2 that had none.", "In 14 random cases with no spin in the narrower cells, VASP's r²SCAN+rVV10 gave the saddles' heights over their two ends within 0.008 eV of this program's on average (1.0% of their mean size), and 0.04 eV at worst."], "search": "The learned potential PET-MAD relaxed 56 starts, and then 32 changes to the lowest. Some were set aside, as it broke up (7 starts); it bonded to a spectator (3 starts); a spectator broke up (1 start). Another learned potential relaxed the lowest again. DFT relaxed 4 of the proposed structures.", "reaction": "SiH4(g) → SiH3* + 0.5 H2(g)", "its_energy_eV": {"covered": {"rev-vdW-DF2": -2.21, "r²SCAN+rVV10": -2.5, "optB88-vdW": -2.08, "RPBE": -1.36, "range": "1.14 eV, 56% of their mean size (0.42 eV without RPBE)", "signs": "agree"}, "clean": {"rev-vdW-DF2": -2.6, "r²SCAN+rVV10": -2.98, "optB88-vdW": -2.37, "RPBE": -1.96}}, "rise_from_the_clean_face_eV": {"rev-vdW-DF2": 0.39, "r²SCAN+rVV10": 0.48, "optB88-vdW": 0.3, "RPBE": 0.6, "range": "0.30 eV, 68% of their mean size (0.18 eV without RPBE)", "signs": "agree"}, "in_rev-vdW-DF2": {"bonded": "Si to 3 Ru; H to 1 Ru (×2)", "bonded_on_the_clean_face": "Si to 3 Ru; H to 1 Ru (×2)", "bonds_to_the_slab_Å": {"Si1–Ru(s)": [2.32, 2.39, 2.43], "H3–Ru(s)": [1.72], "H4–Ru(s)": [1.72]}, "own_bonds_Å": {"Si1–H2": 1.51, "Si1–H3": 1.77, "Si1–H4": 1.79}, "bader_charge_e": 0.03, "bader_charges_e": {"Si1": 1.46, "H2": -0.64, "H3": -0.4, "H4": -0.39}, "work_function_eV": {"the_layer_alone": 3.63, "with_it": 3.57}, "wavenumbers_cm-1": "190 227 356 492 509 550 575 831 902 1628 1632 2042", "to_the_nearest_spectators_Å": ["H3–H(l) 2.30", "H4–H(l) 2.36", "Si1–H(l) 2.67"], "structure_Å": "Si1 0.00 0.00 1.65; H2 0.01 0.02 3.16; H3 -0.30 -1.74 1.61; H4 -1.68 0.63 1.63; Ru(s) 1.26 0.77 -0.14; Ru(s) -1.53 0.77 -0.07; Ru(s) -0.15 -1.62 -0.10; H(l) 1.49 -2.87 2.50; H(l) -3.47 1.28 3.03; H(l) -0.54 2.37 2.78"}, "notes": ["Some of the clean face's values are from a cell of another width."], "run_times": ["a search for a fragment's layers with the learned potential PET-MAD (226 atoms): 8,138 s on 16 vCPUs (AMD EPYC).", "anneals by molecular dynamics, and relaxations with a learned potential, and not DFT (156 atoms): 108 s on one shared H100.", "relaxations with a learned potential, and not DFT, 2 runs (156 to 160 atoms): 3 s each on one shared H100.", "rev-vdW-DF2 relaxation of a slab in our DFT code, 8 runs (156 to 160 atoms): 301 to 1,319 s each on 16 vCPUs (AMD EPYC, Intel Xeon).", "a run of our DFT code that needed more memory (156 atoms): 382 s on 16 vCPUs (AMD EPYC).", "rev-vdW-DF2 single point on a slab in our DFT code, with a search for lower electronic states (156 atoms): 546 s on 32 vCPUs (AMD EPYC).", "a search for a fragment's poses with the learned potential PET-MAD (104 atoms): 144 s on 16 vCPUs (Intel Xeon).", "a search for a fragment's poses among spectators with the learned potential PET-MAD (160 atoms): 1,085 s on 16 vCPUs (Intel Xeon).", "rev-vdW-DF2 single point on a slab in our DFT code, with a search for lower electronic states, 3 runs (156 to 160 atoms): 96 to 1,127 s each on 16 vCPUs (AMD EPYC).", "r²SCAN+rVV10 single point on a slab in our DFT code, with a search for lower electronic states, 2 runs (156 to 160 atoms): 453 to 575 s each on 16 vCPUs (AMD EPYC).", "optB88-vdW single point on a slab in our DFT code, with a search for lower electronic states, 2 runs (156 to 160 atoms): 174 to 424 s each on 16 vCPUs (AMD EPYC).", "RPBE single point on a slab in our DFT code, with a search for lower electronic states, 2 runs (156 to 160 atoms): 129 to 143 s each on 16 vCPUs (AMD EPYC).", "rev-vdW-DF2 force constants of an adsorbate by finite differences in our DFT code (160 atoms): 2,881 s on 16 vCPUs (Intel Xeon)."]}